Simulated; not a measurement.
{"series": "Wet etching by water, with 3 further water molecules: A bond at a corner of a ten-atom cage cut from silicon and capped with H, as on a (111) face", "what_changes": "the centre's groups", "about": "These values are gathered from the members' own records, and the series may have further members that aren't given here. A pair of members is compared in the methods that have both. The methods disagree on it if two put it in opposite orders, each by more than any stated margin, and it's otherwise too close to tell if one is within that margin. Signs are counted likewise. A percentage is null where the mean size is within the margin. Agreement between methods doesn't show that they're right.", "quantities": [{"quantity": "the free-energy barrier at 25 °C, in kJ/mol, as the largest rise from the separate reactants, their complex or an intermediate", "methods_and_checks": ["Each cluster is a free molecule, whose name gives the bond that breaks after a dash, or as atoms 1 and 2 of its SMILES, and one step's rate isn't a film's etch rate. The functionals' values are def2-TZVPD single points by PySCF 2.15.1, in SMD water unless another continuum is named, on B3LYP-D4's structures, which a learned potential proposed, and with B3LYP-D4's vibrations. Any CCSD(T) is Psi4 1.11's DLPNO, with MP2's correction to the basis limit and ωB97M-V's solvation. The separate reactants are the cluster alone, and the etchant with its waters, each at 1 mol/L but for water, which is pure. Every method's barrier is along the path whose top is the lowest found by ωB97M-V, though it may start from a minimum beside that path, and every method's highest free energy is on that same path, which needn't be the lowest by the other methods. These calculations missed their check against measurements. ωB97M-V's barriers are 13 kJ/mol (17%) off on average for molecules in water, and order 49 of 53 clearly different pairs rightly, but its differences are about as far off as the measured ones are large. Against films' etch rates it's 27 kJ/mol (30%) off for Si, Ge and their compounds, and 44 (54%) too low for metals' oxides. It orders only 24 of 35 clear pairs of films rightly, and wrongly makes nitride faster than silica in dilute HF, and Ge slower than Si in H₂O₂."], "members": [{"member": "SiH–Si at a corner of a ten-atom cage cut from silicon and capped with H, as on a (111) face", "note": "Associative.", "ωB97M-V": 139.7, "PBE0-D3(BJ)": 131.2, "r²SCAN-D4": 127.1, "LC-ωPBE-D3(BJ)": 151.5, "ωB97M-V in C-PCM": 151.5}, {"member": "Si(OH)–Si at a corner of a ten-atom cage cut from silicon and capped with H, as on a (111) face", "note": "Associative. Its record lists a doubt.", "ωB97M-V": 102.5, "PBE0-D3(BJ)": 102.5, "r²SCAN-D4": 96.9, "LC-ωPBE-D3(BJ)": 122.5, "ωB97M-V in C-PCM": 113.6}, {"member": "SiF–Si at a corner of a ten-atom cage cut from silicon and capped with H, as on a (111) face", "note": "Associative. Its record lists a doubt.", "ωB97M-V": 101.6, "PBE0-D3(BJ)": 105.7, "r²SCAN-D4": 101.9, "LC-ωPBE-D3(BJ)": 117.9, "ωB97M-V in C-PCM": 113.0}], "agreement": {"margin": 4.0, "all methods": {"on_each_member's_sign": {"agree": 3, "disagree": 0}, "on_each_pair's_order": {"agree": 2, "disagree": 1}}, "PBE0-D3(BJ) against ωB97M-V": {"on_each_member's_sign": {"agree": 3, "disagree": 0}, "on_each_pair's_order": {"agree": 2, "disagree": 0, "too_close_to_tell": 1}, "mean_difference": -1.47, "mean_absolute_difference_as_percent_of_the_mean_size": 3.7, "mean_absolute_difference_in_changes_between_members_as_percent_of_their_mean_size": 33.1}, "r²SCAN-D4 against ωB97M-V": {"on_each_member's_sign": {"agree": 3, "disagree": 0}, "on_each_pair's_order": {"agree": 2, "disagree": 0, "too_close_to_tell": 1}, "mean_difference": -5.97, "mean_absolute_difference_as_percent_of_the_mean_size": 5.4, "mean_absolute_difference_in_changes_between_members_as_percent_of_their_mean_size": 33.9}, "LC-ωPBE-D3(BJ) against ωB97M-V": {"on_each_member's_sign": {"agree": 3, "disagree": 0}, "on_each_pair's_order": {"agree": 2, "disagree": 0, "too_close_to_tell": 1}, "mean_difference": 16.0, "mean_absolute_difference_as_percent_of_the_mean_size": 14.0, "mean_absolute_difference_in_changes_between_members_as_percent_of_their_mean_size": 21.5}, "ωB97M-V in C-PCM against ωB97M-V": {"on_each_member's_sign": {"agree": 3, "disagree": 0}, "on_each_pair's_order": {"agree": 2, "disagree": 0, "too_close_to_tell": 1}, "mean_difference": 11.4, "mean_absolute_difference_as_percent_of_the_mean_size": 10.0, "mean_absolute_difference_in_changes_between_members_as_percent_of_their_mean_size": 1.8}}}, {"quantity": "the path's highest free energy above the separate reactants at 25 °C, in kJ/mol", "methods_and_checks": ["Each cluster is a free molecule, whose name gives the bond that breaks after a dash, or as atoms 1 and 2 of its SMILES, and one step's rate isn't a film's etch rate. The functionals' values are def2-TZVPD single points by PySCF 2.15.1, in SMD water unless another continuum is named, on B3LYP-D4's structures, which a learned potential proposed, and with B3LYP-D4's vibrations. Any CCSD(T) is Psi4 1.11's DLPNO, with MP2's correction to the basis limit and ωB97M-V's solvation. The separate reactants are the cluster alone, and the etchant with its waters, each at 1 mol/L but for water, which is pure. Every method's barrier is along the path whose top is the lowest found by ωB97M-V, though it may start from a minimum beside that path, and every method's highest free energy is on that same path, which needn't be the lowest by the other methods. These calculations missed their check against measurements. ωB97M-V's barriers are 13 kJ/mol (17%) off on average for molecules in water, and order 49 of 53 clearly different pairs rightly, but its differences are about as far off as the measured ones are large. Against films' etch rates it's 27 kJ/mol (30%) off for Si, Ge and their compounds, and 44 (54%) too low for metals' oxides. It orders only 24 of 35 clear pairs of films rightly, and wrongly makes nitride faster than silica in dilute HF, and Ge slower than Si in H₂O₂."], "members": [{"member": "SiH–Si at a corner of a ten-atom cage cut from silicon and capped with H, as on a (111) face", "ωB97M-V": 139.7, "PBE0-D3(BJ)": 131.2, "r²SCAN-D4": 127.1, "LC-ωPBE-D3(BJ)": 151.5, "ωB97M-V in C-PCM": 151.5}, {"member": "Si(OH)–Si at a corner of a ten-atom cage cut from silicon and capped with H, as on a (111) face", "ωB97M-V": 102.5, "PBE0-D3(BJ)": 102.5, "r²SCAN-D4": 96.9, "LC-ωPBE-D3(BJ)": 122.5, "ωB97M-V in C-PCM": 113.6}, {"member": "SiF–Si at a corner of a ten-atom cage cut from silicon and capped with H, as on a (111) face", "ωB97M-V": 101.6, "PBE0-D3(BJ)": 105.7, "r²SCAN-D4": 101.9, "LC-ωPBE-D3(BJ)": 117.9, "ωB97M-V in C-PCM": 113.0}], "agreement": {"margin": 4.0, "all methods": {"on_each_member's_sign": {"agree": 3, "disagree": 0}, "on_each_pair's_order": {"agree": 2, "disagree": 1}}, "PBE0-D3(BJ) against ωB97M-V": {"on_each_member's_sign": {"agree": 3, "disagree": 0}, "on_each_pair's_order": {"agree": 2, "disagree": 0, "too_close_to_tell": 1}, "mean_difference": -1.47, "mean_absolute_difference_as_percent_of_the_mean_size": 3.7, "mean_absolute_difference_in_changes_between_members_as_percent_of_their_mean_size": 33.1}, "r²SCAN-D4 against ωB97M-V": {"on_each_member's_sign": {"agree": 3, "disagree": 0}, "on_each_pair's_order": {"agree": 2, "disagree": 0, "too_close_to_tell": 1}, "mean_difference": -5.97, "mean_absolute_difference_as_percent_of_the_mean_size": 5.4, "mean_absolute_difference_in_changes_between_members_as_percent_of_their_mean_size": 33.9}, "LC-ωPBE-D3(BJ) against ωB97M-V": {"on_each_member's_sign": {"agree": 3, "disagree": 0}, "on_each_pair's_order": {"agree": 2, "disagree": 0, "too_close_to_tell": 1}, "mean_difference": 16.0, "mean_absolute_difference_as_percent_of_the_mean_size": 14.0, "mean_absolute_difference_in_changes_between_members_as_percent_of_their_mean_size": 21.5}, "ωB97M-V in C-PCM against ωB97M-V": {"on_each_member's_sign": {"agree": 3, "disagree": 0}, "on_each_pair's_order": {"agree": 2, "disagree": 0, "too_close_to_tell": 1}, "mean_difference": 11.4, "mean_absolute_difference_as_percent_of_the_mean_size": 10.0, "mean_absolute_difference_in_changes_between_members_as_percent_of_their_mean_size": 1.8}}}, {"quantity": "the free energy of the whole reaction with the neutral reagent, between separate molecules with no explicit water at 25 °C, in kJ/mol", "methods_and_checks": ["Each cluster is a free molecule, whose name gives the bond that breaks after a dash, or as atoms 1 and 2 of its SMILES, and one step's rate isn't a film's etch rate. The functionals' values are def2-TZVPD single points by PySCF 2.15.1, in SMD water unless another continuum is named, on B3LYP-D4's structures, which a learned potential proposed, and with B3LYP-D4's vibrations. Any CCSD(T) is Psi4 1.11's DLPNO, with MP2's correction to the basis limit and ωB97M-V's solvation. The separate reactants are the cluster alone, and the etchant with its waters, each at 1 mol/L but for water, which is pure.", "Against eight measured equilibria, ωB97M-V's net reactions are 28 kJ/mol (109%) too favourable for the four in which HF replaces a borate's OH, and 6 (47%) off on average for the rest."], "members": [{"member": "SiH–Si at a corner of a ten-atom cage cut from silicon and capped with H, as on a (111) face", "ωB97M-V": -21.1, "PBE0-D3(BJ)": -3.4, "r²SCAN-D4": -17.6, "LC-ωPBE-D3(BJ)": -3.9, "CCSD(T)": -12.3, "ωB97M-V in C-PCM": -22.0}, {"member": "Si(OH)–Si at a corner of a ten-atom cage cut from silicon and capped with H, as on a (111) face", "ωB97M-V": -58.8, "PBE0-D3(BJ)": -37.1, "r²SCAN-D4": -52.6, "LC-ωPBE-D3(BJ)": -41.7, "CCSD(T)": -49.3, "ωB97M-V in C-PCM": -61.9}, {"member": "SiF–Si at a corner of a ten-atom cage cut from silicon and capped with H, as on a (111) face", "ωB97M-V": -60.0, "PBE0-D3(BJ)": -38.3, "r²SCAN-D4": -51.3, "LC-ωPBE-D3(BJ)": -45.9, "CCSD(T)": -49.3, "ωB97M-V in C-PCM": -61.3}], "agreement": {"margin": 4.0, "all methods": {"on_each_member's_sign": {"agree": 2, "disagree": 0, "too_close_to_tell": 1}, "on_each_pair's_order": {"agree": 2, "disagree": 0, "too_close_to_tell": 1}}, "PBE0-D3(BJ) against ωB97M-V": {"on_each_member's_sign": {"agree": 2, "disagree": 0, "too_close_to_tell": 1}, "on_each_pair's_order": {"agree": 2, "disagree": 0, "too_close_to_tell": 1}, "mean_difference": 20.4, "mean_absolute_difference_as_percent_of_the_mean_size": 43.7, "mean_absolute_difference_in_changes_between_members_as_percent_of_their_mean_size": 10.3}, "r²SCAN-D4 against ωB97M-V": {"on_each_member's_sign": {"agree": 3, "disagree": 0}, "on_each_pair's_order": {"agree": 2, "disagree": 0, "too_close_to_tell": 1}, "mean_difference": 6.13, "mean_absolute_difference_as_percent_of_the_mean_size": 13.2, "mean_absolute_difference_in_changes_between_members_as_percent_of_their_mean_size": 13.4}, "LC-ωPBE-D3(BJ) against ωB97M-V": {"on_each_member's_sign": {"agree": 2, "disagree": 0, "too_close_to_tell": 1}, "on_each_pair's_order": {"agree": 2, "disagree": 0, "too_close_to_tell": 1}, "mean_difference": 16.1, "mean_absolute_difference_as_percent_of_the_mean_size": 34.6, "mean_absolute_difference_in_changes_between_members_as_percent_of_their_mean_size": 8.0}, "CCSD(T) against ωB97M-V": {"on_each_member's_sign": {"agree": 3, "disagree": 0}, "on_each_pair's_order": {"agree": 2, "disagree": 0, "too_close_to_tell": 1}, "mean_difference": 9.67, "mean_absolute_difference_as_percent_of_the_mean_size": 20.7, "mean_absolute_difference_in_changes_between_members_as_percent_of_their_mean_size": 4.9}, "ωB97M-V in C-PCM against ωB97M-V": {"on_each_member's_sign": {"agree": 3, "disagree": 0}, "on_each_pair's_order": {"agree": 2, "disagree": 0, "too_close_to_tell": 1}, "mean_difference": -1.77, "mean_absolute_difference_as_percent_of_the_mean_size": 3.8, "mean_absolute_difference_in_changes_between_members_as_percent_of_their_mean_size": 5.7}}}]}